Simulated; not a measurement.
{"formula": "Y2HfO5", "space_group": "Pnma", "property": "effective masses", "method": {"name": "r²SCAN without spin–orbit coupling or phonons, as the bare bands' conductivity masses, averaged over each edge's carriers at 300 K", "program": "The DFT code and BoltzTraP2 26.3.1", "known_error": "In our tests against HSE06 with spin–orbit coupling, r²SCAN's mean masses were 8% off for the electrons of 12 semiconductors and 13% off for the holes of nine, which were mostly too light."}, "notes": ["A carrier's mass is the harmonic mean over directions.", "The distance to the next band is the least at one k-point, among the states within 0.1 eV of the edge.", "The remaining notes are on the crystal's structure and ground state.", "The gap in r²SCAN is typically 20 to 30% too narrow, by our tests."], "caution": "The crystal's structure or ground state is in some doubt; see the notes after the results.", "structure": {"cell": {"a": 7.484, "b": 3.73, "c": 15.696}, "sites": [["Y", "4c", 0.0967, 0.25, 0.0887], ["Y", "4c", 0.1374, 0.25, 0.7406], ["Hf", "4c", 0.1266, 0.25, 0.4285], ["O", "4c", 0.3033, 0.25, 0.3309], ["O", "4c", 0.3591, 0.25, 0.5041], ["O", "4c", 0.4077, 0.25, 0.1545], ["O", "4c", 0.3986, 0.25, 0.6795], ["O", "4c", 0.4051, 0.25, 0.9688]], "relaxed_in": "r²SCAN", "starting_structure": "a calculated one from the Materials Project"}, "values": {"electron_mass_mₑ": 0.83, "electron_masses_by_direction_mₑ": {"along b": 0.67, "along a": 0.69, "along c": 1.5}, "electron_density_of_states_mass_mₑ": 0.81, "effective_density_of_conduction_states_at_300_K_per_cm3": 1.8e+19, "conduction_bottom_at": "Γ", "distance_to_the_next_conduction_band_eV": 0.0, "hole_mass_mₑ": 2.8, "hole_masses_by_direction_mₑ": {"along c": 2.4, "along a": 2.7, "along b": 3.6}, "hole_density_of_states_mass_mₑ": 4.2, "effective_density_of_valence_states_at_300_K_per_cm3": 2.2e+20, "valence_top_at": "Γ", "distance_to_the_next_valence_band_eV": 0.0}, "ground_state": {"method": "r²SCAN", "program": "dft", "energy_above_hull_meV_per_atom": 33, "magnetic_order": "none"}, "notes_on_the_results": {"notes": ["The remaining notes are on the crystal's structure and ground state.", "Learned potentials relaxed some other structures of this formula and put them higher, and DFT didn't calculate them, so one may still be lower."]}, "run_times": {"this_property": ["r²SCAN single point with band energies, 6 runs (32 atoms, 24 k-points): from 16 s (bands at 39 k-points) to 80 s (bands at 320 k-points) on 16 vCPUs (AMD EPYC), summing to 4.7 min.", "BoltzTraP2, band interpolation and Boltzmann transport (32 atoms, 10 bands, 459 irreducible k-points): 11 s on 4 vCPUs (Intel Xeon).", "Together these used 76 vCPU-minutes."]}}